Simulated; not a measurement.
{"formula": "Ti5Mn4Rh", "space_group": "P4/mmm", "property": "relaxed structure and formation energy", "method": {"name": "r²SCAN", "program": "dft", "known_error": "On magnetic metals in our tests, it missed measured formation enthalpies by 0.08 eV per atom and volumes by 2% on average. Its competing phases and elements may have used one too. Put on one zero, their energies agreed within 0.13 meV per atom in nine of ten, but about one magnetic run in fifty ended in another state."}, "notes": ["A learned potential took the relaxation's first steps, and DFT finished it. No distortion of lower symmetry was looked for, except any that an order of spins or orbitals brings, so the crystal may be unstable against one.", "The hull is built from a list of measured and predicted phases of these elements, in the same method. Most of those were relaxed by a learned potential and then loosely by DFT, which in a few left the potential's cell as it was.", "In our tests the cohesive energies of 22 transition metals missed by 0.4 eV per atom on average, and a compound carries its elements' errors in proportion.", "The states at the Fermi level are averaged over about 0.1 eV.", "A label such as Ti1 counts that element's sites, in the structure's order.", "The formation energy is relative to ω-Ti (lower in r²SCAN than its usual form), antiferromagnetic δ-Mn (lower in r²SCAN than its usual form) and fcc Rh.", "Our list of phases has no other structure of this formula, so none was compared.", "r²SCAN can give a metal moments that are too large, or that the real one lacks, and can choose the wrong order."], "caution": "Some of these results are doubtful; see the notes after them.", "values": {"formation_energy_eV_per_atom": -0.304, "energy_above_hull_meV_per_atom": 4, "cohesive_energy_eV_per_atom": 4.48, "band_gap_eV": 0.0, "states_at_fermi_level_per_eV_per_atom": 0.67, "unenhanced_sommerfeld_coefficient_mJ_per_K2_per_mol_of_atoms": 1.58, "density_g_per_cm3": 6.79, "volume_Å3_per_atom": 13.74, "magnetic_order": "antiferromagnetic", "kind_of_order_is_decided_in_this_method": false, "net_moment_μB_per_formula_unit": 0.0, "dimensions_of_bonding": 3, "is_polar": false, "nearest_neighbours_Å": {"Ti–Mn": 2.55, "Ti–Rh": 2.68}, "neighbours": {"Ti1": "8 Mn at 2.61 Å and 6 Ti (4 at 3.01 and 2 at 3.09 Å)", "Ti2": "8 Mn (4 at 2.58 and 4 at 2.65 Å) and 6 Ti (1 at 2.87, 4 at 3.01 and 1 at 3.09 Å)", "Ti3": "4 Mn at 2.55 Å, 4 Rh at 2.68 Å and 6 Ti (1 at 2.87, 4 at 3.01 and 1 at 3.24 Å)", "Mn1": "8 Ti (4 at 2.61 and 4 at 2.65 Å) and 6 Mn (4 at 3.01, 1 at 3.02 and 1 at 3.04 Å)", "Mn2": "8 Ti (4 at 2.55 and 4 at 2.58 Å), 5 Mn (4 at 3.01 and 1 at 3.04 Å) and 1 Rh at 3.03 Å", "Rh": "8 Ti at 2.68 Å, 4 Rh at 3.01 Å and 2 Mn at 3.03 Å"}, "lowest_mixture_of_other_formulas": [{"formula": "TiMn", "space_group": "Pm-3m", "share_of_atoms": 0.6, "formation_energy_eV_per_atom": -0.124, "structure_is_by_analogy": true}, {"formula": "Ti2MnRh", "space_group": "P4/mmm", "share_of_atoms": 0.4, "formation_energy_eV_per_atom": -0.583, "structure_is_from": "OQMD"}], "energy_above_that_mixture_meV_per_atom": 4}, "structure": {"cell": {"a": 3.01, "c": 15.162}, "sites": [["Ti", "1a", 0, 0, 0], ["Ti", "2g", 0, 0, 0.204], ["Ti", "2g", 0, 0, 0.3931], ["Mn", "2h", 0.5, 0.5, 0.0998], ["Mn", "2h", 0.5, 0.5, 0.3001], ["Rh", "1d", 0.5, 0.5, 0.5]], "relaxed_in": "r²SCAN", "before_relaxation": {"source": "a calculated one from the Open Quantum Materials Database", "space_group": "P4/mmm", "cell": {"a": 2.988, "c": 15.041}, "sites": [["Ti", "1a", 0, 0, 0], ["Ti", "2g", 0, 0, 0.1984], ["Ti", "2g", 0, 0, 0.3906], ["Mn", "2h", 0.5, 0.5, 0.0981], ["Mn", "2h", 0.5, 0.5, 0.2974], ["Rh", "1d", 0.5, 0.5, 0.5]]}}, "notes_on_the_results": {"notes": ["The relaxed crystal is itself among the listed phases, one from OQMD.", "The magnetic order is undecided, since the lowest states are too close to rank with confidence."]}, "run_times": {"relaxation_and_ground_state": ["The learned potential PET-OMat, first guess at the structure, which DFT may not use (10 atoms): 10 s on 4 vCPUs (AMD EPYC).", "r²SCAN single point, 12 runs (10 atoms, spin-polarised): from 27 s (64 k-points) to 6.4 min (324 k-points, light settings) on 4 vCPUs (AMD EPYC), summing to 24 min.", "r²SCAN single point, 17 runs (20 atoms, spin-polarised, light settings): from 29 s (162 k-points) to 1.8 min (200 k-points) on 16 vCPUs (AMD EPYC), summing to 15 min.", "r²SCAN relaxation, 3 runs (10 atoms, spin-polarised): from 27 s (676 k-points, 6 steps) to 32 s (288 k-points, 10 steps) on 16 vCPUs (AMD EPYC), summing to 89 s.", "r²SCAN relaxation (10 atoms, 288 k-points, 6 steps): 35 s on 4 vCPUs (AMD EPYC).", "r²SCAN single point, 9 runs (10 atoms, light settings): from 11 s (324 k-points) to 40 s (324 k-points, spin-polarised) on 4 vCPUs (AMD EPYC), summing to 3.5 min.", "r²SCAN single point, 8 runs (spin-polarised): from 18 s (10 atoms, 676 k-points) to 70 s (20 atoms, 200 k-points, light settings) on 16 vCPUs (AMD EPYC), summing to 5.3 min.", "r²SCAN relaxation, 2 runs (20 atoms, 144 k-points, spin-polarised): 2.5 min (6 steps) and 3.9 min (7 steps) on 16 vCPUs (AMD EPYC).", "r²SCAN single point with band energies (20 atoms, 338 k-points, bands at 126 k-points, spin-polarised): 77 s on 16 vCPUs (AMD EPYC).", "Together these used 9.6 vCPU-hours."]}}